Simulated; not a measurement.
{"formula": "C10H8Cl4CuN2", "space_group": "P-1", "property": "electric field gradients and quadrupole couplings", "method": {"name": "r²SCAN+rVV10", "program": "dft", "known_error": "In our tests on 74 crystals, none a known magnet or with a U, 83 quadrupole couplings lay typically 10% from the measured ones, but small ones can be far off, and in four salts with nearly degenerate d orbitals Fe's Mössbauer splittings were mostly 1.6 to 3 times too large."}, "notes": ["The gradients are for atoms at rest. Vzz is the tensor's principal value of largest size. A coupling is the size of eQVzz/h, for the isotope's tabulated quadrupole moment Q (Stone, IAEA, INDC(NDS)-0833, 2021). A site's number counts its element's sites in the structure's order.", "The gradients are those of the magnetic state, whose order, uneven filling of the orbitals or slight distortion can give a site a gradient or an asymmetry that the structure's symmetry forbids. Where it makes a site's atoms differ, the largest is given. An NQR line leaves out the hyperfine field of that order, which would split it.", "Our tests had no ²H, and no ¹⁴N in a molecule. Where water or a CH₃, NH₃ or NH₄ group turns, a measured coupling is an average, and can be far smaller.", "The remaining notes are on the crystal's structure and ground state.", "r²SCAN binds monovalent Cu in halides too weakly against divalent Cu and the metal, by 0.3 to 0.5 eV for each Cu atom in our tests against measurement. So it makes the real CuCl, CuBr and CuI unstable, and halides with less Cu too stable.", "Without a U, the gap in r²SCAN+rVV10 of a compound with moments on an open d shell can be several times too narrow.", "r²SCAN+rVV10 can choose the wrong magnetic order, or give one to a crystal that really has none."], "caution": "Some of these results are doubtful; see the notes after them.", "structure": {"cell": {"a": 8.31, "b": 8.477, "c": 10.248, "alpha": 74.99, "beta": 69.53, "gamma": 68.45}, "sites": [["N", "2i", 0.0914, 0.0039, 0.2429], ["N", "2i", 0.1855, 0.2526, 0.8249], ["H", "2i", 0.0321, 0.3213, 0.412], ["H", "2i", 0.0456, 0.2796, 0.0312], ["H", "2i", 0.2144, 0.462, 0.0491], ["H", "2i", 0.3277, 0.8659, 0.1171], ["H", "2i", 0.3598, 0.2664, 0.2824], ["H", "2i", 0.4604, 0.5259, 0.8379], ["H", "2i", 0.5137, 0.0289, 0.138], ["H", "2i", 0.4733, 0.5923, 0.3806], ["Cu", "2i", 0.0357, 0.1226, 0.8075], ["C", "2i", 0.0127, 0.1257, 0.3256], ["C", "2i", 0.1031, 0.2237, 0.3438], ["C", "2i", 0.1525, 0.3134, 0.9434], ["C", "2i", 0.2469, 0.4134, 0.952], ["C", "2i", 0.2697, 0.9685, 0.1799], ["C", "2i", 0.2854, 0.19, 0.2736], ["C", "2i", 0.3153, 0.2898, 0.7129], ["C", "2i", 0.3709, 0.0586, 0.1923], ["C", "2i", 0.3824, 0.4499, 0.8345], ["C", "2i", 0.4189, 0.3863, 0.712], ["Cl", "2i", 0.1359, 0.6272, 0.2868], ["Cl", "2i", 0.2015, 0.8698, 0.912], ["Cl", "2i", 0.2118, 0.8421, 0.5838], ["Cl", "2i", 0.3538, 0.2061, 0.5648]], "relaxed_in": "r²SCAN+rVV10", "starting_structure": "a measured one from the Crystallography Open Database"}, "values": {"sites": {"N1": {"Vzz_1e21_V_per_m2": -5.31, "asymmetry": 0.2, "isotope": "14N", "quadrupole_coupling_size_MHz": 2.62, "highest_NQR_line_MHz": 2.1}, "N2": {"Vzz_1e21_V_per_m2": -5.4, "asymmetry": 0.16, "isotope": "14N", "quadrupole_coupling_size_MHz": 2.67, "highest_NQR_line_MHz": 2.11}, "H1": {"Vzz_1e21_V_per_m2": 2.78, "asymmetry": 0.07, "isotope": "2H", "quadrupole_coupling_size_MHz": 0.192, "highest_NQR_line_MHz": 0.147}, "H2": {"Vzz_1e21_V_per_m2": 2.72, "asymmetry": 0.07, "isotope": "2H", "quadrupole_coupling_size_MHz": 0.188, "highest_NQR_line_MHz": 0.144}, "H3": {"Vzz_1e21_V_per_m2": 2.75, "asymmetry": 0.05, "isotope": "2H", "quadrupole_coupling_size_MHz": 0.19, "highest_NQR_line_MHz": 0.145}, "H4": {"Vzz_1e21_V_per_m2": 2.79, "asymmetry": 0.09, "isotope": "2H", "quadrupole_coupling_size_MHz": 0.193, "highest_NQR_line_MHz": 0.149}, "H5": {"Vzz_1e21_V_per_m2": 2.85, "asymmetry": 0.03, "isotope": "2H", "quadrupole_coupling_size_MHz": 0.197, "highest_NQR_line_MHz": 0.149}, "H6": {"Vzz_1e21_V_per_m2": 2.87, "asymmetry": 0.05, "isotope": "2H", "quadrupole_coupling_size_MHz": 0.198, "highest_NQR_line_MHz": 0.151}, "H7": {"Vzz_1e21_V_per_m2": 2.8, "asymmetry": 0.04, "isotope": "2H", "quadrupole_coupling_size_MHz": 0.194, "highest_NQR_line_MHz": 0.147}, "H8": {"Vzz_1e21_V_per_m2": 2.87, "asymmetry": 0.07, "isotope": "2H", "quadrupole_coupling_size_MHz": 0.198, "highest_NQR_line_MHz": 0.152}, "Cu": {"Vzz_1e21_V_per_m2": -8.88, "asymmetry": 0.08, "Vzz_axis": "at 86° to its shortest bond (to N)", "isotope": "63Cu", "quadrupole_coupling_size_MHz": 47.3, "highest_NQR_line_MHz": 23.7}, "C1": {"Vzz_1e21_V_per_m2": -2.59, "asymmetry": 0.48}, "C2": {"Vzz_1e21_V_per_m2": 2.82, "asymmetry": 0.44}, "C3": {"Vzz_1e21_V_per_m2": -3.13, "asymmetry": 0.89}, "C4": {"Vzz_1e21_V_per_m2": 3.03, "asymmetry": 0.11}, "C5": {"Vzz_1e21_V_per_m2": -3.25, "asymmetry": 0.9}, "C6": {"Vzz_1e21_V_per_m2": 3.99, "asymmetry": 0.06}, "C7": {"Vzz_1e21_V_per_m2": -2.58, "asymmetry": 0.62}, "C8": {"Vzz_1e21_V_per_m2": 2.97, "asymmetry": 0.07}, "C9": {"Vzz_1e21_V_per_m2": 4.11, "asymmetry": 0.07}, "C10": {"Vzz_1e21_V_per_m2": 2.53, "asymmetry": 0.4}, "Cl1": {"Vzz_1e21_V_per_m2": 14.5, "asymmetry": 0.23, "isotope": "35Cl", "quadrupole_coupling_size_MHz": 28.6, "highest_NQR_line_MHz": 14.4}, "Cl2": {"Vzz_1e21_V_per_m2": 12.0, "asymmetry": 0.33, "isotope": "35Cl", "quadrupole_coupling_size_MHz": 23.6, "highest_NQR_line_MHz": 12.0}, "Cl3": {"Vzz_1e21_V_per_m2": 35.7, "asymmetry": 0.16, "isotope": "35Cl", "quadrupole_coupling_size_MHz": 70.5, "highest_NQR_line_MHz": 35.4}, "Cl4": {"Vzz_1e21_V_per_m2": 34.9, "asymmetry": 0.12, "isotope": "35Cl", "quadrupole_coupling_size_MHz": 68.9, "highest_NQR_line_MHz": 34.5}}}, "ground_state": {"method": "r²SCAN+rVV10", "program": "dft", "energy_above_hull_meV_per_atom": 295, "magnetic_order": "antiferromagnetic"}, "notes_on_the_results": {"notes": ["By Löwdin's projections, Cu's d orbitals hold 9.38 electrons, and dxy + dx²−y² − (dxz + dyz)/2 − dz² is −0.53, with z along the axis of Vzz. These counts move charge from anions to cations, so they compare only between sites with like neighbours, and to about 0.03 electron. A positive imbalance makes Vzz more positive, but uneven p orbitals, which aren't counted, often outweigh it.", "Where the asymmetry is near 1, Vzz's sign and axis say little.", "The remaining notes are on the crystal's structure and ground state.", "Its volume ends 6% smaller than in the measured structure from which it began. The calculation leaves out thermal and zero-point expansion."]}, "run_times": {"this_property": ["r²SCAN+rVV10 single point with electric field gradients (50 atoms, 80 k-points, spin-polarised): 4.5 min on 16 vCPUs (Intel Xeon).", "r²SCAN+rVV10 single point (50 atoms, 80 k-points, spin-polarised): 5.5 min on 16 vCPUs (Intel Xeon).", "Together these used 2.7 vCPU-hours."]}}